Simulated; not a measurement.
{"formula": "La2AgSbS5", "space_group": "Cmc2_1", "property": "Bader charges", "method": {"name": "r²SCAN, with Bader's analysis of the density", "program": "our DFT code", "known_error": "In our tests on over 100 crystals, our DFT code's and VASP's mean charges of an element differed by 0.01 e in the median, and by about 0.3 e at most, in perchlorates, where our DFT code's match a calculation with all the electrons."}, "notes": ["Sites are numbered by element in the order of the structure's list, and are given only where an element's atoms differ by 0.05 e or more.", "A Bader charge is not an oxidation state: in a salt it's usually smaller, and in an alloy it also counts how the atoms share the space.", "Our own script averages the atoms' charges, and gives any maximum of the density on a bond between two like atoms of a non-metal or metalloid to those atoms.", "The values leave out spin–orbit coupling.", "The remaining notes are on the crystal's structure and ground state.", "r²SCAN puts Cu's and Ag's filled d levels too high, so such a compound's gap is typically 0.6 to 1.1 eV too narrow, and can close."], "values": {"mean_charges_e": {"Ag": 0.39, "La": 1.94, "Sb": 1.21, "S": -1.1}, "charges_of_unlike_sites_e": {"S1": -0.96, "S2": -1.04, "S3": -1.12, "S4": -1.21, "S5": -1.16}, "mean_basin_volumes_Å3": {"Ag": 19.4, "La": 21.1, "Sb": 20.1, "S": 25.8}}, "structure": {"cell": {"a": 4.101, "b": 17.599, "c": 11.69}, "sites": [["Ag", "4a", 0, 0.2243, 0], ["La", "4a", 0, 0.1148, 0.3344], ["La", "4a", 0, 0.1342, 0.7137], ["Sb", "4a", 0, 0.4143, 0.5187], ["S", "4a", 0, 0.021, 0.1103], ["S", "4a", 0, 0.289, 0.36], ["S", "4a", 0, 0.3111, 0.693], ["S", "4a", 0, 0.3646, 0.031], ["S", "4a", 0, 0.4837, 0.3191]], "relaxed_in": "r²SCAN", "starting_structure": "a calculated one from the Alexandria database"}, "ground_state": {"method": "r²SCAN", "program": "our DFT code", "energy_above_hull_meV_per_atom": 95, "magnetic_order": "none"}, "run_times": {"this_property": ["Our DFT code, r²SCAN single point with Bader charges (18 atoms, 120 k-points): 57 s on 4 vCPUs (AMD EPYC)."]}}